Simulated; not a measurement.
{"formula": "Mg2Rh3Sb", "space_group": "Cmmm", "property": "optical response and colour of a metal", "method": {"name": "r²SCAN", "program": "dft", "known_error": "In our tests on 21 metals, its reflectance near 633 nm missed the measured one by 4 percentage points in the median, but by 19 to 28 in copper, TiN and AuAl₂, and in an earlier test by 38 in VN."}, "notes": ["The spectrum is that of independent particles, without local fields or spin–orbit coupling. The free electrons' damping isn't calculated, but taken as 0.1 eV. The transitions between bands are smeared by 0.1 eV, and their lifetimes, which would smooth peaks and dips, are left out.", "A reflectance is a flat surface's at normal incidence, and the colour is that of its mirror reflection in daylight. They and ε are means over polarisations. The film is free-standing and has that mean ε, and the sunlight is AM1.5G. The sphere is far smaller than the wavelength, and a value for a range is a mean over photon energy.", "The lowest plasmon is taken as the first energy at which ε₁ rises through zero with an ε₂ under 2, or under 5 if that zero is sharp. The strongest peak of energy loss can lie far higher. Over 8 eV ε₁ often grazes zero, so the plasmon can be many eV wide, and another zero could have counted. Its energy hasn't been tested against measurement."], "values": {"unscreened_plasma_energy_of_free_electrons_eV": 3.95, "least_unscreened_plasma_energy_over_polarisations_eV": 3.05, "polarisation_of_plasmon_and_onset": "along a", "lowest_plasmon_eV": 17.61, "interband_onset_eV": null, "reflectance_percent": {"450 nm": 46, "550 nm": 49, "633 nm": 49, "650 nm": 49}, "permittivity_at_633_nm": {"ε1": 1.4, "ε2": 16}, "interband_ε2": {"0.5 eV": 33, "0.75 eV": 28, "1 eV": 30, "1.25 eV": 25, "1.5 eV": 19, "2 eV": 16, "3 eV": 11, "5 eV": 7.9}, "colour_CIELAB": {"L*": 75, "a*": -1, "b*": 2, "C*": 3}, "sunlight_absorbed_by_an_opaque_piece_percent": 46, "daylight_through_a_10_nm_film_percent": 28, "width_of_hyperbolic_range_eV": 0.0, "absorption_of_a_small_sphere_in_water_um2_per_um3": {"400 to 700 nm": 18, "700 to 1350 nm": 6.4}, "mean_interband_ε2_from_800_to_2500_nm": 27}, "structure": {"cell": {"a": 4.457, "b": 13.432, "c": 6.188}, "sites": [["Mg", "2a", 0, 0, 0], ["Mg", "2d", 0, 0, 0.5], ["Mg", "4i", 0, 0.3328, 0], ["Rh", "4l", 0, 0.5, 0.2486], ["Rh", "8n", 0, 0.1718, 0.2606], ["Sb", "4j", 0, 0.3425, 0.5]], "relaxed_in": "r²SCAN", "starting_structure": "a calculated one from the Alexandria database"}, "ground_state": {"method": "r²SCAN", "program": "dft", "energy_above_hull_meV_per_atom": 53, "magnetic_order": "none"}, "notes_on_the_results": {"notes": ["The free electrons' plasma energy is 3.95 eV (4.4 along a, 4.3 along b and 3.0 along c). The plasmon is given for light polarised along a, where the crystal conducts best. That polarisation's ε₁ first rises through zero at 1.75 eV, but with an ε₂ of 16 that is too damped to count as a plasmon. The lowest zero that is sharp, or has little loss, is the plasmon at 17.61 eV.", "Up to 8 eV, the mean ε₂ of the transitions between bands has a local peak of 7.9 at 5.0 eV. For light polarised along a, the ε₂ of the transitions between bands is already over 1 at 0.3 eV, the lowest energy that is looked at, so no onset is given. A clear window, in which it stays under 1 just above the plasmon, is looked for only where the plasmon lies under 5 eV.", "Between 0.5 and 5 eV, a small sphere of it in water absorbs with its most prominent peak at 3.96 eV, where its cross-section for each volume is 47 μm² per μm³ and ε is −0.02 + 6.7i for the polarisation that absorbs most. The sphere's plasmon needs ε₁ near −3.5 and a small ε₂.", "From 0.79 eV to 1.86 eV, ε₁ is negative for one polarisation and positive for another, and that is the widest of several such stretches. But to count as hyperbolic it has to be larger in size than ε₂ in both, and no such range is 0.05 eV wide. Within that stretch it comes nearest at 1.58 eV, where ε is −2.2 + 18i along a, −2.2 + 18i along b and 2.5 + 19i along c.", "The remaining notes are on the crystal's structure and ground state.", "The crystal lies 53 meV per atom above another structure of this formula, one from OQMD in space group P-3m1."]}, "run_times": {"this_property": ["r²SCAN single point with independent-particle optics (12 atoms, 320 k-points, 80-point k-mesh for the optics, 175 bands, k·p interpolation between the k-points): 3.6 min on 4 vCPUs (Intel Xeon)."]}}